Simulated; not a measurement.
{"film": "hydrogenated amorphous carbon (a-C:H) with 36% H", "guest": "Rh", "method": "Plane-wave PAW DFT in our DFT code, at Γ, in fixed periodic cells with one added atom of the guest. Many starts were proposed by a learned potential, and r²SCAN found every structure here, with a cutoff of 330 eV, coarse grids and a held total spin. Energies are single points at those structures, with a free spin and the program's search for lower electronic states, in r²SCAN, r²SCAN+rVV10 and PBEsol at 570 eV, and in HSE06 and DD-PBE0 at 510 eV. (The cutoffs are smooth, and the program's warnings quote their upper ends, 10% higher.) Another method may prefer another site, spin or path than r²SCAN's. DD-PBE0 is PBE0 with 1/ε∞ of exact exchange, here 0.27. A full shell with a wide gap was tested for a magnetic state only in r²SCAN. There is no spin–orbit coupling, and no thermal or zero-point term. A cell's highest filled and lowest empty Kohn–Sham levels are given where they lie at the guest, shifted for its images, which can put them outside the gap.", "cells": "The film is modelled by 5 periodic cells, with no surface, which were chosen from 12 for a low energy and a wide gap. Each was built from chosen groups, with no dangling bond, by Wooten, Winer and Weaire's bond switching on our own rough springs, at a chosen 1.75 g/cm³, so its chemistry is assumed, and a deposited film has more defects. The learned potential PET-MAD-S 1.6 then relaxed each, with or without a brief anneal, and kept whichever of 20 or more local disturbances lowered it, and r²SCAN+rVV10 relaxed it to zero stress. This record uses 2 of them.", "check_against_measurements": "We found no measured energy of solution or charge level to check these against. Ten ions' bonds in silica, two silicate glasses and As₂Se₃ were a mean of 3.7% from those in X-ray absorption, and mostly too long, which missed our mark of 3%. The measured ions have compensating charges nearby, which these lack, and six are in a glass of another composition.", "known_errors": "Cells scatter by a median 0.14 eV, and in 10 trials another seed's first search moved the stablest energy by a mean of 0.15 eV (each about 6% of a typical one), and at worst by 0.65 eV. In cells four times as large, 9 energies at charge +1 moved by a mean of 0.02 eV (about 1%), 16 at +2 by 0.10 eV (2%), and 10 at higher charges by 0.25 eV (5%), and at worst by 0.53 eV. About a tenth of charged sites have a potential that is centred away from the guest, and can be further off. VASP's r²SCAN, at the same structures, differed from 21 energies of solution by a mean of 0.04 eV (1.5%). A search twice as hard found a site over 0.1 eV lower for 16 of 81 charges, and ended that much higher for 3. Real films have rarer and deeper sites, and other defects, than a few small cells do, and their density may differ.", "film_alone": {"atoms_in_a_cell": {"C": 96, "H": 54}, "density_g_per_cm3": 1.75, "r²SCAN_permittivity_at_Γ_as_a_median_of_three_cells": {"static": 3.82, "optical": 3.73}, "gap_at_Γ_eV": {"r²SCAN": 2.42, "r²SCAN+rVV10": 2.41, "PBEsol": 2.22, "HSE06": 3.15, "DD-PBE0": 4.03}}, "definitions": "An energy of solution is that of moving one atom from its own crystal (fcc Rh, relaxed in each semilocal method on a dense mesh), or from the vacuum, to the lowest site found in a cell. Any electrons go to or from the middle of that method's gap. A real contact sets another Fermi level, and each eV higher adds the charge × 1 eV, so a negative energy needn't mean that the metal dissolves. A charge is the whole cell's, and needn't be the guest's oxidation state. Its images are corrected by Kumagai and Oba's scheme. Charges from −1 to +2 were tried. A learned potential relaxed over 100 starts in a cell, in its voids and its bonds, and at each charge r²SCAN relaxed the lowest few and some others. The guest replaces no atom, so a slow reaction with the film could end lower. A charge has values only if r²SCAN leaves no loose electron, hole or spin in the film in at least half of the cells, though the film's own bonds may take up or give a pair of electrons. A level under 0 or over the gap lies in a band. Two of the film's atoms count as bonded up to 0.33 Å over their covalent radii's sum, unless both are Si, Ge, B or P and they share two or more N, O or C neighbours. A bond is listed as broken or made only if their distance also changes by over 0.5 Å, and a metal's contacts with metals, Si or Ge aren't listed.", "stablest_charge_at_mid-gap": {"r²SCAN": "0", "r²SCAN+rVV10": "0", "PBEsol": "0", "HSE06": "0", "DD-PBE0": "0"}, "its_mean_energy_of_solution_eV": {"from_its_crystal": {"r²SCAN+rVV10": 1.45, "PBEsol": 1.67}, "from_the_free_atom": {"r²SCAN": -3.92, "r²SCAN+rVV10": -4.34, "PBEsol": -5.0, "HSE06": -3.22, "DD-PBE0": -3.15}}, "references'_moments_μB": {"the_free_atom": 3.0}, "mean_charge_levels_over_the_valence_edge_eV": {"r²SCAN+rVV10": {"+1/0": 0.11, "0/−1": 1.9}, "PBEsol": {"+1/0": 0.23, "0/−1": 1.69}, "HSE06": {"+1/0": 0.48, "0/−1": 2.4}, "DD-PBE0": {"+1/0": 0.89, "0/−1": 2.86}}, "methods_agree_on": {"the_stablest_charge": true, "the_sign_from_its_crystal": true, "the_sign_from_the_free_atom": true}, "by_charge": {"−1": {"mean_from_its_crystal_eV": {"r²SCAN": 2.2, "r²SCAN+rVV10": 2.14, "PBEsol": 2.25}, "mean_from_the_free_atom_eV": {"r²SCAN": -3.21, "r²SCAN+rVV10": -3.64, "PBEsol": -4.42, "HSE06": -2.4, "DD-PBE0": -2.3}, "r²SCAN_lowest_sites": {"cell 1": {"from_its_crystal_eV": 2.22, "charge_correction_in_that_eV": 0.53, "film's_bonds_changed": {"broken": {"C–H": 3}, "made": {"C–H": 3}}, "neighbours_Å": "C 2.00, C 2.04, C 2.09, C 2.14", "guest's_Bader_charge_e": 0.08, "cell's_moment_μB": 0, "highest_filled_level": {"over_the_film's_valence_edge_eV": 2.59, "share_on_the_guest": 0.75}, "atoms_within_3.6_Å_of_the_guest_xyz": "C 0.09 -1.88 0.68; C 0.94 -0.89 -1.57; C 0.36 0.32 -2.04; C -0.78 -1.19 1.60; H 0.78 2.26 0.38; H -1.85 -1.22 1.35; H 1.08 -2.12 1.09; H 1.03 1.12 -2.34; C 0.09 -2.13 -1.90; C -0.30 -2.83 -0.50; H -1.81 2.28 0.12; C 2.44 -1.09 -1.44; H 2.63 -1.54 -0.46; C -0.83 0.06 -2.98; C -0.52 -0.96 3.03; H 2.92 -0.11 -1.40; C 0.62 3.11 1.09; C -2.85 -0.35 -1.74; H 0.27 2.66 2.02; C -1.07 -1.51 -2.82; C -2.16 0.62 -2.56; H -2.41 0.56 2.34; H -0.19 1.15 3.21; C -2.34 -1.58 -2.01"}, "cell 2": {"from_its_crystal_eV": 2.18, "charge_correction_in_that_eV": 0.48, "film's_bonds_changed": "none", "neighbours_Å": "H 1.96, C 2.07, C 2.09, C 2.17, C 2.17, C 2.64", "guest's_Bader_charge_e": 0.2, "cell's_moment_μB": 0, "highest_filled_level": {"over_the_film's_valence_edge_eV": 1.9, "share_on_the_guest": 0.44}, "atoms_within_3.6_Å_of_the_guest_xyz": "H -0.97 -0.69 1.55; C 0.74 1.21 -1.51; C 1.12 -1.67 0.57; C 0.87 1.96 -0.28; C -0.04 -2.16 -0.12; H -2.24 -0.53 -0.54; C 2.49 -0.23 -0.85; C 1.79 0.30 -2.02; C -1.17 -1.72 1.95; C 2.36 -1.75 -0.37; H -0.85 -0.30 -2.82; C 0.44 -2.57 -1.42; C 2.90 0.69 0.06; C -1.15 -2.68 0.77; C -0.24 1.74 -2.53; C -1.46 2.70 -0.64; C 2.32 2.10 0.21; C -0.09 3.17 -0.19; C 1.30 -2.15 2.03; C -1.54 2.16 -1.85; C -2.80 -1.45 -0.74; H 0.01 2.68 1.84; H -3.04 0.19 1.43; C 1.79 -2.53 -1.53; C 0.01 -2.01 2.89; C -0.77 0.62 -3.41; C 3.29 0.24 1.32; H -2.09 0.37 2.85; H -0.21 -2.75 -2.27"}}}, "0": {"mean_from_its_crystal_eV": {"r²SCAN+rVV10": 1.45, "PBEsol": 1.67}, "mean_from_the_free_atom_eV": {"r²SCAN": -3.92, "r²SCAN+rVV10": -4.34, "PBEsol": -5.0, "HSE06": -3.22, "DD-PBE0": -3.15}, "r²SCAN_lowest_sites": {"cell 1": {"film's_bonds_changed": {"broken": {"C–H": 3}, "made": {"C–H": 3}}, "neighbours_Å": "C 2.06, C 2.11, C 2.14, C 2.17, H 2.33", "guest's_Bader_charge_e": 0.29, "cell's_moment_μB": 1.0, "guest's_Hirshfeld_moment_μB": 0.74, "highest_filled_level": {"over_the_film's_valence_edge_eV": 0.31, "share_on_the_guest": 0.73}, "lowest_empty_level": {"over_the_film's_valence_edge_eV": 1.52, "share_on_the_guest": 0.6}, "atoms_within_3.6_Å_of_the_guest_xyz": "C -0.14 -1.98 0.56; C 0.71 -0.97 -1.73; C 0.07 0.22 -2.13; C -1.01 -1.27 1.44; H 0.55 2.26 0.11; H 0.83 -2.24 0.99; H 0.67 1.12 -2.25; H -2.07 -1.24 1.15; C 2.20 -1.14 -1.59; H 2.41 -1.59 -0.63; C -0.16 -2.19 -2.04; C -0.54 -2.89 -0.64; H -2.07 2.23 -0.02; H 0.04 2.50 1.79; H 2.68 -0.16 -1.57; C -0.75 -1.00 2.88; C 0.38 3.02 0.90; C -1.09 0.00 -3.10; H -0.45 1.13 3.11; H -2.68 0.51 2.20"}, "cell 2": {"from_its_crystal_eV": 1.32, "film's_bonds_changed": "none", "neighbours_Å": "C 2.06, H 2.11, C 2.11, C 2.13, C 2.14, C 2.25", "guest's_Bader_charge_e": 0.36, "cell's_moment_μB": 1.0, "guest's_Hirshfeld_moment_μB": 0.38, "atoms_within_3.6_Å_of_the_guest_xyz": "C 0.75 -1.84 0.53; H -1.35 -0.72 1.46; C 1.88 -0.32 -0.91; C 0.48 2.02 -0.47; C 0.35 1.27 -1.68; C -0.41 -2.21 -0.18; C 2.33 0.61 0.03; C 1.35 0.27 -2.16; C 1.94 -1.86 -0.44; H -2.61 -0.53 -0.67; C 1.89 2.07 0.12; C -1.57 -1.74 1.86; C 0.02 -2.59 -1.52; C 2.83 0.19 1.24; C 0.90 -2.23 1.99; C -1.56 -2.68 0.68; H -0.41 2.66 1.70; H -1.28 -0.27 -2.94; C -0.51 3.19 -0.33; C -0.67 1.77 -2.67; C 1.37 -2.60 -1.62; C -1.89 2.73 -0.78; C -0.41 -2.05 2.81; C 2.07 2.34 1.63; C -1.96 2.19 -1.99; C -3.18 -1.44 -0.85"}}}, "+1": {"mean_from_its_crystal_eV": {"r²SCAN": 2.57, "r²SCAN+rVV10": 2.54, "PBEsol": 2.55}, "mean_from_the_free_atom_eV": {"r²SCAN": -2.83, "r²SCAN+rVV10": -3.25, "PBEsol": -4.13, "HSE06": -2.12, "DD-PBE0": -2.02}, "r²SCAN_lowest_sites": {"cell 1": {"from_its_crystal_eV": 3.02, "charge_correction_in_that_eV": 0.43, "film's_bonds_changed": "none", "neighbours_Å": "C 2.04, C 2.04, C 2.19, C 2.21", "guest's_Bader_charge_e": 0.41, "cell's_moment_μB": 0, "lowest_empty_level": {"over_the_film's_valence_edge_eV": -0.52, "share_on_the_guest": 0.47}}, "cell 2": {"from_its_crystal_eV": 2.13, "charge_correction_in_that_eV": 0.4, "film's_bonds_changed": "none", "neighbours_Å": "C 2.06, C 2.11, C 2.12, H 2.14, C 2.14, C 2.26, C 2.29", "guest's_Bader_charge_e": 0.44, "cell's_moment_μB": 0, "lowest_empty_level": {"over_the_film's_valence_edge_eV": -0.21, "share_on_the_guest": 0.26}}}}}, "charges_with_no_value": {"+2": "In r²SCAN a hole lies in the film, or in a new bond between its anions, in most or all of the cells."}, "doubts": ["Some of these results are doubtful; see the notes after them."], "notes_on_the_results": {"doubts": ["At charge −1 in cell 1, the film ends 2.14 eV lower in r²SCAN once the guest is taken out again, and that gain isn't counted.", "At charge 0 in cell 1, the film ends 2.14 eV lower in r²SCAN once the guest is taken out again, and that gain isn't counted.", "At charge +1 in cell 1, a site that was lower only by the film's own settling was passed over."]}, "run_times": ["the guest's starting places, by geometry alone, 2 runs: 59 to 67 s each on 4 vCPUs (Intel Xeon).", "relaxations with a learned potential, and not DFT, 16 runs (151 atoms): 5 to 33 s each on one shared H100.", "relaxations at each charge, in r²SCAN at the searches' cutoff, in our DFT code, 2 runs (151 atoms): 141 to 178 s each on one H100.", "single points in r²SCAN, then r²SCAN+rVV10, then PBEsol, with the search for lower states, in our DFT code, 8 runs (150 to 151 atoms): 64 to 235 s each on 8 vCPUs (AMD EPYC, AMD EPYC 9755, Intel Xeon).", "single points in HSE06, then DD-PBE0, with the search for lower states, in our DFT code, 2 runs (150 atoms): 14 s each on one H200.", "relaxations at each charge, in r²SCAN at the searches' cutoff, in our DFT code (151 atoms): 1,055 s on 4 vCPUs (Intel Xeon).", "relaxations of the film with the guest taken out, in r²SCAN at the searches' cutoff, in our DFT code, 4 runs (150 atoms): 64 to 154 s each on 4 vCPUs (AMD EPYC 9755).", "single points in r²SCAN, with the search for lower states, in our DFT code, 2 runs (150 atoms): 138 to 156 s each on 8 vCPUs (AMD EPYC 9755).", "single points in HSE06, then DD-PBE0, with the search for lower states, in our DFT code, 6 runs (151 atoms): 23 to 33 s each on one H100.", "the free atom in r²SCAN, in our DFT code (1 atoms): 34 s on 8 vCPUs (AMD EPYC).", "the free atom in r²SCAN+rVV10, in our DFT code (1 atoms): 91 s on 8 vCPUs (Intel Xeon).", "the free atom in PBEsol, in our DFT code (1 atoms): 21 s on 8 vCPUs (AMD EPYC).", "the free atom in HSE06, in our DFT code (1 atoms): 59 s on 8 vCPUs (Intel Xeon).", "the free atom in DD-PBE0, in our DFT code (1 atoms): 44 s on 8 vCPUs (AMD EPYC).", "the guest's own crystal, relaxed in r²SCAN, in our DFT code (1 atoms): 12 s on 8 vCPUs (AMD EPYC).", "the guest's own crystal, relaxed in r²SCAN+rVV10, in our DFT code (1 atoms): 25 s on 8 vCPUs (Intel Xeon).", "the guest's own crystal, relaxed in PBEsol, in our DFT code (1 atoms): 13 s on 8 vCPUs (AMD EPYC)."]}